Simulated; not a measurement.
{"formula": "Au8In2Al", "space_group": "Immm", "property": "optical response and colour of a metal", "method": {"name": "r²SCAN", "program": "dft", "known_error": "In our tests on 21 metals, its reflectance near 633 nm missed the measured one by 4 percentage points in the median, but by 19 to 28 in copper, TiN and AuAl₂, and in an earlier test by 38 in VN."}, "notes": ["The spectrum is that of independent particles, without local fields or spin–orbit coupling. The free electrons' damping isn't calculated, but taken as 0.1 eV. The transitions between bands are smeared by 0.1 eV, and their lifetimes, which would smooth peaks and dips, are left out.", "A reflectance is a flat surface's at normal incidence, and the colour is that of its mirror reflection in daylight. They and ε are means over polarisations. The film is free-standing and has that mean ε, and the sunlight is AM1.5G. The sphere is far smaller than the wavelength, and a value for a range is a mean over photon energy.", "r²SCAN puts the filled d bands of Au too high, so any transitions from them begin too low, in a true metal by some tenths of an eV.", "The lowest plasmon is taken as the first energy at which ε₁ rises through zero with an ε₂ under 2, or under 5 if that zero is sharp."], "caution": "The crystal's structure or ground state is in some doubt; see the notes after the results.", "values": {"unscreened_plasma_energy_of_free_electrons_eV": 6.77, "least_unscreened_plasma_energy_over_polarisations_eV": 5.68, "polarisation_of_plasmon_and_onset": "along a", "lowest_plasmon_eV": null, "interband_onset_eV": null, "reflectance_percent": {"450 nm": 66, "550 nm": 69, "633 nm": 71, "650 nm": 72}, "permittivity_at_633_nm": {"ε1": -14, "ε2": 18}, "interband_ε2": {"0.5 eV": 65, "0.75 eV": 40, "1 eV": 37, "1.25 eV": 22, "1.5 eV": 24, "2 eV": 17, "3 eV": 8.2, "5 eV": 4.0}, "plasmonic_quality_−ε1/ε2_at_633_nm": 0.79, "colour_CIELAB": {"L*": 86, "a*": 1, "b*": 2, "C*": 3}, "sunlight_absorbed_by_an_opaque_piece_percent": 26, "daylight_through_a_10_nm_film_percent": 24, "width_of_hyperbolic_range_eV": 0.0, "absorption_of_a_small_sphere_in_water_um2_per_um3": {"400 to 700 nm": 17, "700 to 1350 nm": 3.4}, "mean_interband_ε2_from_800_to_2500_nm": 34}, "structure": {"cell": {"a": 4.501, "b": 6.744, "c": 13.467}, "sites": [["Au", "4g", 0, 0.2352, 0], ["Au", "4i", 0, 0, 0.1859], ["Au", "8l", 0, 0.2346, 0.3658], ["In", "4j", 0.5, 0, 0.3238], ["Al", "2b", 0, 0.5, 0.5]], "relaxed_in": "r²SCAN", "starting_structure": "a calculated one from the Alexandria database"}, "ground_state": {"method": "r²SCAN", "program": "dft", "energy_above_hull_meV_per_atom": 18, "magnetic_order": "none"}, "notes_on_the_results": {"notes": ["The free electrons' plasma energy is 6.77 eV (7.7 along a, 6.8 along b and 5.7 along c). The plasmon is given for light polarised along a, where the crystal conducts best. That polarisation's ε₁ first rises through zero at 5.40 eV, but with an ε₂ of 4.1 that is too damped to count as a plasmon. With such a loss a zero counts only if its width is under a fifth of its energy, and this one's width is more than that energy. That polarisation has no plasmon up to 22 eV.", "For light polarised along a, the ε₂ of the transitions between bands is already over 1 at 0.3 eV, the lowest energy that is looked at, so no onset is given.", "At 633 nm, depending on the polarisation, it reflects 76% along a, 71% along b and 67% along c, a contrast of 10 points by the unrounded values.", "Between 0.5 and 5 eV, a small sphere of it in water absorbs with its most prominent peak at 4.42 eV, where its cross-section for each volume is 97 μm² per μm³ and ε is −2.0 + 4.0i for the polarisation that absorbs most. The sphere's plasmon needs ε₁ near −3.5 and a small ε₂.", "From 6.43 eV to 7.51 eV, ε₁ is negative for one polarisation and positive for another, and that is the widest of several such stretches. But to count as hyperbolic it has to be larger in size than ε₂ in both, and no such range is 0.05 eV wide. Within that stretch it comes nearest at 7.30 eV, where ε is −0.19 + 4.3i along a, 0.18 + 4.3i along b and −0.04 + 4.1i along c.", "The remaining notes are on the crystal's structure and ground state.", "Started from a learned potential's guess instead, DFT relaxes the crystal into another form, with space group Immm and 18.91 Å³ per atom, which is 5 meV per atom lower."]}, "run_times": {"this_property": ["r²SCAN single point with independent-particle optics (11 atoms, 320 k-points, 160-point k-mesh for the optics, 153 bands, k·p interpolation between the k-points): 1.9 min on 4 vCPUs (AMD EPYC)."]}}